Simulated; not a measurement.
{"formula": "CoNi2", "space_group": "P-3m1", "property": "relaxed structure and formation energy", "method": {"name": "r²SCAN", "program": "dft", "known_error": "On magnetic metals in our tests, it missed measured formation enthalpies by 0.08 eV per atom and volumes by 2% on average. Its competing phases and elements may have used any of our builds. Put on one zero, their energies agreed within 0.13 meV per atom in nine of ten, but about one magnetic run in fifty ended in another state."}, "notes": ["A learned potential took the relaxation's first steps, and DFT finished it. No distortion of lower symmetry was looked for, except any that an order of spins or orbitals brings, so the crystal may be unstable against one.", "The hull is built from a list of measured and predicted phases of these elements, in the same method. Most of those were relaxed by a learned potential and then loosely by DFT, which in a few left the potential's cell as it was.", "In our tests the cohesive energies of 22 transition metals missed by 0.4 eV per atom on average, and a compound carries its elements' errors in proportion.", "The states at the Fermi level are averaged over about 0.1 eV.", "The formation energy is relative to ferromagnetic fcc Co (lower in r²SCAN than its usual form) and ferromagnetic fcc Ni.", "r²SCAN puts the magnetic metals Cr, Fe and Co too low in energy beside many of their compounds, so one that has been made can seem unstable, most of all where that element is among its competing phases. In our tests, the formation energies of CoSb, Co₂P, Zr₂Co, HfCo₂, FeGe, FeSi and Cr₃Si lay about 0.1 to 0.2 eV per atom above measured ones, but those of Pt's alloys with Cr or Fe (CrPt₃, FePt, FePt₃ and Fe₃Pt) lay about as far below.", "r²SCAN can give a metal moments that are too large, or that the real one lacks, and can choose the wrong order."], "structure": {"cell": {"a": 2.455, "c": 6.081}, "sites": [["Co", "1a", 0, 0, 0], ["Ni", "2d", "1/3", "2/3", 0.3324]], "relaxed_in": "r²SCAN", "before_relaxation": {"source": "a calculated one from the Alexandria database", "space_group": "P-3m1", "cell": {"a": 2.485, "c": 6.114}, "sites": [["Co", "1a", 0, 0, 0], ["Ni", "2d", "1/3", "2/3", 0.3314]]}}, "values": {"formation_energy_eV_per_atom": 0.002, "energy_above_hull_meV_per_atom": 19, "cohesive_energy_eV_per_atom": 4.68, "band_gap_eV": 0.0, "states_at_fermi_level_per_eV_per_atom": 0.98, "unenhanced_sommerfeld_coefficient_mJ_per_K2_per_mol_of_atoms": 2.31, "density_g_per_cm3": 9.23, "volume_Å3_per_atom": 10.58, "magnetic_order": "ferromagnetic", "kind_of_order_is_decided_in_this_method": true, "net_moment_μB_per_formula_unit": 3.3, "dimensions_of_bonding": 3, "is_polar": false, "nearest_neighbours_Å": {"Co–Co": 2.45, "Ni–Ni": 2.45}, "neighbours": {"Co": "6 Co at 2.45 Å and 6 Ni at 2.47 Å [cuboctahedron]", "Ni": "9 Ni (6 at 2.45 and 3 at 2.48 Å) and 3 Co at 2.47 Å [cuboctahedron]"}, "lowest_mixture_of_other_formulas": [{"formula": "CoNi", "space_group": "Pmma", "share_of_atoms": 0.571, "formation_energy_eV_per_atom": -0.024, "structure_is_from": "our own calculations"}, {"formula": "CoNi8", "space_group": "I4/mmm", "share_of_atoms": 0.429, "formation_energy_eV_per_atom": -0.007, "structure_is_from": "Alexandria"}], "energy_above_that_mixture_meV_per_atom": 19}, "notes_on_the_results": {"notes": ["Another structure of this formula, one from Alexandria in space group Immm, lies 13 meV per atom below the crystal. That structure has a formation energy of −0.011 eV per atom and 10.6 Å³ per atom, and is listed with 3 atoms in its primitive cell. On its own mesh of k-points, that structure's gap is zero in r²SCAN."]}, "run_times": {"relaxation_and_ground_state": ["The learned potential PET-OMat, first guess at the structure, which DFT may not use (3 atoms): 8 s on 4 vCPUs (Intel Xeon).", "r²SCAN single point, 18 runs: from 4 s (3 atoms, 243 k-points, spin-polarised) to 23 s (12 atoms, 392 k-points, spin-polarised, light settings) on 4 vCPUs (AMD EPYC), summing to 3.8 min.", "r²SCAN single point (12 atoms, 2,187 k-points, spin-polarised): 30 s on 16 vCPUs (AMD EPYC).", "r²SCAN relaxation (3 atoms, 1,125 k-points, spin-polarised, 6 steps): 14 s on 4 vCPUs (AMD EPYC).", "r²SCAN relaxation, 8 runs (spin-polarised): from 8 s (6 atoms, 576 k-points, 6 steps) to 26 s (6 atoms, 600 k-points, 7 steps) on 16 vCPUs (AMD EPYC), summing to 1.8 min.", "r²SCAN single point with band energies (3 atoms, 8,748 k-points, bands at 639 k-points, spin-polarised): 12 s on 16 vCPUs (AMD EPYC).", "Together these used 56 vCPU-minutes."]}}